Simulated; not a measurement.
{"formula": "MgAg2Cd", "space_group": "Fm-3m", "property": "optical response and colour of a metal", "method": {"name": "r²SCAN", "program": "dft", "known_error": "In our tests on 21 metals, its reflectance near 633 nm missed the measured one by 4 percentage points in the median, but by 19 to 28 in copper, TiN and AuAl₂, and in an earlier test by 38 in VN."}, "notes": ["The spectrum is that of independent particles, without local fields or spin–orbit coupling. The free electrons' damping isn't calculated, but taken as 0.1 eV. The transitions between bands are smeared by 0.1 eV, and their lifetimes, which would smooth peaks and dips, are left out.", "A reflectance is a flat surface's at normal incidence, and the colour is that of its mirror reflection in daylight. They and ε are means over polarisations. The film is free-standing and has that mean ε, and the sunlight is AM1.5G. The sphere is far smaller than the wavelength, and a value for a range is a mean over photon energy. The dip is the lowest clear local minimum from 390 to 750 nm, and its place is only rough.", "r²SCAN puts the filled d bands of Ag too high, so any transitions from them begin too low, in a true metal by some tenths of an eV.", "The lowest plasmon is taken as the first energy at which ε₁ rises through zero with an ε₂ under 2, or under 5 if that zero is sharp. The strongest peak of energy loss can lie far higher."], "caution": "The crystal's structure or ground state is in some doubt; see the notes after the results.", "values": {"unscreened_plasma_energy_of_free_electrons_eV": 8.76, "lowest_plasmon_eV": 7.62, "interband_onset_eV": null, "reflectance_percent": {"450 nm": 69, "550 nm": 49, "633 nm": 73, "650 nm": 80}, "permittivity_at_633_nm": {"ε1": -7.2, "ε2": 4.1}, "dip_in_reflectance": {"wavelength_nm": 580, "reflectance_percent": 43}, "interband_ε2": {"0.5 eV": 32, "0.75 eV": 6.6, "1 eV": 2.5, "1.25 eV": 1.3, "1.5 eV": 0.76, "2 eV": 3.8, "3 eV": 8.3, "5 eV": 2.3}, "plasmonic_quality_−ε1/ε2_at_633_nm": 1.7, "colour_CIELAB": {"L*": 77, "a*": 12, "b*": -14, "C*": 18}, "sunlight_absorbed_by_an_opaque_piece_percent": 19, "daylight_through_a_10_nm_film_percent": 37, "absorption_of_a_small_sphere_in_water_um2_per_um3": {"400 to 700 nm": 18, "700 to 1350 nm": 0.93}, "mean_interband_ε2_from_800_to_2500_nm": 5.3}, "structure": {"cell": {"a": 6.64}, "sites": [["Mg", "4a", 0, 0, 0], ["Ag", "8c", 0.25, 0.25, 0.25], ["Cd", "4b", 0.5, 0.5, 0.5]], "relaxed_in": "r²SCAN", "starting_structure": "a measured one from the Crystallography Open Database"}, "ground_state": {"method": "r²SCAN", "program": "dft", "energy_above_hull_meV_per_atom": 0, "magnetic_order": "none"}, "notes_on_the_results": {"notes": ["With the transitions between bands, the lowest plasmon lies at 7.62 eV, where the mean ε₁ rises through zero and ε₂, with the free electrons' part, is 1.3.", "Up to 8 eV, the mean ε₂ of the transitions between bands has a local peak of 17 at 2.6 eV. It is already over 1 at 0.3 eV, the lowest energy that is looked at, so no onset is given. But it falls under 1 higher up. Counting only energies below 5 eV, it stays there longest from 1.35 eV, and that stretch ends at 1.64 eV. A clear window, in which it stays under 1 just above the plasmon, is looked for only where the plasmon lies under 5 eV.", "Between 0.5 and 5 eV, a small sphere of it in water absorbs with its most prominent peak at 4.70 eV, where its cross-section for each volume is 209 μm² per μm³ and ε is −3.2 + 2.4i. The sphere's plasmon needs ε₁ near −3.5 and a small ε₂.", "The remaining notes are on the crystal's structure and ground state.", "Learned potentials relaxed some other structures of this formula and put them higher, and DFT didn't calculate them, so one may still be lower."]}, "run_times": {"this_property": ["r²SCAN single point with independent-particle optics (4 atoms, 9×9×9 k-mesh, 23 empty bands): 44 s on 4 vCPUs (AMD EPYC)."]}}